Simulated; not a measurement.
{"formula": "MgHg2CdTe4", "space_group": "I-42m", "property": "Raman spectrum", "method": {"name": "harmonic modes at Γ, from force constants by displacements in r²SCAN+rVV10, and Born charges and Raman tensors by perturbation theory in r²SCAN, with Placzek's formula for a powder's areas at 532 nm and 300 K, off resonance", "program": "The DFT code, with our own scripts for the modes, their symmetries and their areas", "known_error": "In our tests on 40 insulators, half of 110 measured Raman lines were met within 1.4%, and nine in ten within 7%; the line of largest area was the one that is measured strongest in 8 of 10 crystals (whose spectra we took from memory), and no efficiency was set against a measured one."}, "notes": ["Strongest means of largest area. Widths aren't calculated, and a narrow line may stand taller.", "Only a few kinds of bond are examined in naming a mode's motion, so it may also stretch others.", "The values leave out spin–orbit coupling.", "The remaining notes are on the crystal's structure and ground state.", "The ground state's two gaps alone don't show whether spin–orbit coupling has inverted the bands.", "Without spin–orbit coupling, a narrow gap in r²SCAN+rVV10 of a compound of Sb, Te, Hg or Tl can be too wide as well as too narrow.", "With spin–orbit coupling a gap in r²SCAN+rVV10 is usually too narrow, unless the bands are inverted, so it needn't be nearer the real one than the gap without."], "caution": "Some of these results are doubtful; see the notes after them.", "values": {"lines_allowed_by_symmetry": 14, "strongest_line_cm-1": 128, "strongest_line_percent_of_area": 24, "strongest_line_efficiency_1e-9_per_cm_per_sr": 590, "total_efficiency_1e-9_per_cm_per_sr": 2500, "lines": [{"frequency_cm-1": 21, "symmetry": "B1", "area_percent_of_strongest": null, "kinetic_energy_and_motion": "Hg 82%, Te 18%"}, {"frequency_cm-1": 23, "symmetry": "E", "area_percent_of_strongest": null, "kinetic_energy_and_motion": "Te 38%, Hg 35%, Cd 24%"}, {"frequency_cm-1": 40, "symmetry": "E", "area_percent_of_strongest": null, "kinetic_energy_and_motion": "Hg 63%, Te 30%"}, {"frequency_cm-1": 51, "symmetry": "B2", "area_percent_of_strongest": 86, "kinetic_energy_and_motion": "Te 49%, Cd 42%"}, {"frequency_cm-1": 102, "symmetry": "B2", "area_percent_of_strongest": 95, "kinetic_energy_and_motion": "Hg 60%, Te 36%"}, {"frequency_cm-1": 109, "symmetry": "E", "area_percent_of_strongest": 87, "kinetic_energy_and_motion": "Te 40%, Hg 36%, Cd 22%"}, {"frequency_cm-1": 121, "symmetry": "E", "area_percent_of_strongest": 18, "kinetic_energy_and_motion": "Te 73%, Hg 26%"}, {"frequency_cm-1": 121, "symmetry": "A1", "area_percent_of_strongest": 2, "kinetic_energy_and_motion": "Te 100%"}, {"frequency_cm-1": 128, "symmetry": "A1", "area_percent_of_strongest": 100, "kinetic_energy_and_motion": "Te 100%"}, {"frequency_cm-1": 141, "symmetry": "B1", "area_percent_of_strongest": 3, "kinetic_energy_and_motion": "Te 82%, Hg 18%"}, {"frequency_cm-1": 144, "symmetry": "B2", "area_percent_of_strongest": 5, "kinetic_energy_and_motion": "Te 54%, Cd 45%; stretches Cd–Te"}, {"frequency_cm-1": 146, "symmetry": "E", "area_percent_of_strongest": 18, "kinetic_energy_and_motion": "Te 59%, Cd 40%; stretches Cd–Te"}, {"frequency_cm-1": 248, "symmetry": "E", "area_percent_of_strongest": 5, "kinetic_energy_and_motion": "Mg 88%; stretches Mg–Te"}, {"frequency_cm-1": 250, "symmetry": "B2", "area_percent_of_strongest": 3, "kinetic_energy_and_motion": "Mg 87%; stretches Mg–Te"}], "optical_modes_by_where_symmetry_allows_them": {"Raman": "2A1 + 2B1", "Raman and infrared": "4B2 + 6E", "neither Raman nor infrared": "A2"}, "mean_electronic_permittivity": 8.9}, "structure": {"cell": {"a": 6.513, "c": 12.954}, "sites": [["Mg", "2a", 0, 0, 0], ["Hg", "4d", 0, 0.5, 0.25], ["Cd", "2b", 0, 0, 0.5], ["Te", "8i", 0.2475, 0.2475, 0.1231]], "relaxed_in": "r²SCAN+rVV10", "starting_structure": "a calculated one from the Alexandria database"}, "ground_state": {"method": "r²SCAN+rVV10", "program": "dft", "energy_above_hull_meV_per_atom": 11, "magnetic_order": "none"}, "notes_on_the_results": {"notes": ["Its lines under 50 cm⁻¹ aren't counted among the strongest, in the shares or in the efficiencies. They lie close to the laser's own line, and their areas go nearly as the inverse square of an unsure frequency. As calculated, and in percent of the strongest line above 50 cm⁻¹, those areas are under 1 at 21, 2442 at 23 and 274 at 40 cm⁻¹.", "The line at 102 cm⁻¹ is 95% as strong as the strongest, so a small error could make them change places.", "In the vibration at 128 cm⁻¹, with the largest move of an atom taken as 0.1 Å, the first-order changes of length include +0.04 Å for Mg–Te (2.78 Å long), +0.07 Å for Cd–Te (2.82 Å long) and −0.06 Å for Hg–Te (2.83 Å long).", "With a least direct gap of only 0.72 eV in r²SCAN+rVV10, the Raman strengths are rough, and in our test a gap of 1.2 eV gave ZnO the wrong strongest line. They grow fast as a gap narrows, so any error in the gap shows in them, and a laser of 2.33 eV that is near the real gap, or above it, gives other strengths, by resonance.", "Polar modes are given at their transverse frequencies, with only the Raman area that is scattered within about 15 cm⁻¹ of those. Their longitudinal and oblique waves scatter at other frequencies, up to 260 cm⁻¹, and are left out of the lines, the total and the shares.", "A separate calculation of its harmonic spectrum, by frozen waves, found no imaginary mode at its own wavevectors."]}, "run_times": {"this_property": ["r²SCAN+rVV10 finite-difference Γ-point phonons with their ground state (8 atoms, 147 k-points): 59 s on 16 vCPUs (AMD EPYC).", "r²SCAN DFPT permittivity and Born charges with their ground state (8 atoms, 147 k-points, further k-points of its own for the field's response): 44 s on 16 vCPUs (AMD EPYC).", "r²SCAN DFPT Raman tensors and χ⁽²⁾ with their ground state (8 atoms, 4×4×4 k-mesh, 7×7×7 k-mesh for the density and further k-points of its own for the field's response): 13 min on 16 vCPUs (AMD EPYC).", "Together these used 3.8 vCPU-hours."]}}